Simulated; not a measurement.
{"formula": "La2PdTe", "space_group": "Cmcm", "property": "orbital make-up of the electronic states", "method": {"name": "r²SCAN+rVV10, with Löwdin's projections of the states", "program": "our DFT code", "known_error": "In our tests on 61 crystals, our DFT code and VASP agreed within 0.05 eV on a centre and 1 point on a share nine times in ten, but another choice of orbitals often changes a share by 10 to 60% of itself, and typically moves a centre by 0.1 eV, or by 0.3 for an early metal's d and 0.7 for a metal's p."}, "notes": ["Our DFT code projects the states on free atoms' orbitals, made orthogonal by Löwdin's method, and our own script averages over energy, so counts and shares are approximate.", "A shell's centre is the mean energy of the middle 80% of its filled states, over all its element's atoms, and its marks are the means around their 10% and 90% points. Its count includes its share of the bonds, so a formally empty shell has one too.", "Energies are from the Fermi level, and states are counted down to −12 eV, or −17 for La 5d, Te 5s and Te 5p. A shell may have gaps between its marks, so its centre is a mean and needn't be a level. Weight in a distant band can pull a mark far out, and the centre too.", "Densities of states are of both spins, and are converged to about 5%, except beside narrow peaks and in dips. Those at the Fermi level are averaged over about 0.1 eV, so beside a steep edge they take in its tail.", "The rest of the states lies in shells that aren't named, such as most elements' outer s, or in no orbital, as between the atoms. Most metals' empty p shells aren't projected on, so their neighbours' counts and shares take in part of that weight.", "The d shell of La is wide enough to take in part of the neighbours' states, so its weight in the filled states and at the Fermi level can be too high.", "The f shell of La is empty in the free atom, so its count is mixed in from other states, and its weight in the filled states and at the Fermi level depends much on the projection.", "These states are calculated without spin–orbit coupling, which would split Te 5p."], "values": {"filled_shells": {"La 5d": {"electrons_per_atom": 2.1, "centre_eV": -2.34, "lower_mark_eV": -5.6, "upper_mark_eV": -0.2}, "La 4f": {"electrons_per_atom": 0.2, "centre_eV": -2.24, "lower_mark_eV": -3.9, "upper_mark_eV": -0.2}, "Pd 4d": {"electrons_per_atom": 9.2, "centre_eV": -3.17, "lower_mark_eV": -3.8, "upper_mark_eV": -2.4}, "Te 5s": {"electrons_per_atom": 1.6, "centre_eV": -11.94, "lower_mark_eV": -12.2, "upper_mark_eV": -11.7}, "Te 5p": {"electrons_per_atom": 4.3, "centre_eV": -3.71, "lower_mark_eV": -4.7, "upper_mark_eV": -2.7}}, "states_at_the_fermi_level_per_eV_per_atom": 0.67, "mean_states_per_eV_per_atom_in_ranges_from_the_fermi_level": {"−1.5 to 0 eV": 0.42, "−0.3 to 0 eV": 0.87, "0 to 0.3 eV": 0.5, "0 to 1.5 eV": 1.08}, "shares_at_the_fermi_level_percent": {"La 5d": 71, "La 4f": 7, "Pd 4d": 4, "Te 5p": 2, "the rest": 15}, "states_at_the_fermi_level_per_eV_per_atom_of_its_element": {"La 5d": 0.95, "La 4f": 0.096, "Pd 4d": 0.12, "Te 5s": 0.004, "Te 5p": 0.064}}, "structure": {"cell": {"a": 4.209, "b": 23.673, "c": 4.765}, "sites": [["La", "4c", 0, 0.0551, 0.25], ["La", "4c", 0, 0.3289, 0.25], ["Pd", "4c", 0, 0.46, 0.25], ["Te", "4c", 0, 0.1908, 0.25]], "relaxed_in": "r²SCAN+rVV10", "starting_structure": "a calculated one from the Alexandria database"}, "ground_state": {"method": "r²SCAN+rVV10", "program": "our DFT code", "energy_above_hull_meV_per_atom": 85, "magnetic_order": "none"}, "notes_on_the_results": {"notes": ["Within 1.5 eV of the Fermi level the density of states, per eV and atom and averaged over about 0.1 eV, is highest (2.41) at the upper end of that range. Within 1.5 eV of the Fermi level it is lowest (0.049) at −1.05 eV."]}, "run_times": {"this_property": ["Our DFT code, r²SCAN+rVV10 single point with density of states (8 atoms, 648 k-points, 3,584-point k-mesh for the density of states): 51 s on 16 vCPUs (AMD EPYC)."]}}